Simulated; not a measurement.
{"formula": "TlBiI4", "space_group": "C2/c", "property": "Bader charges", "method": {"name": "r²SCAN+rVV10, with Bader's analysis of the density", "program": "our DFT code", "known_error": "In our tests on over 100 crystals, our DFT code's and VASP's mean charges of an element differed by 0.01 e in the median, and by about 0.3 e at most, in perchlorates, where our DFT code's match a calculation with all the electrons."}, "notes": ["A Bader charge is not an oxidation state: in a salt it's usually smaller, and in an alloy it also counts how the atoms share the space.", "Our own script averages the atoms' charges, and gives any maximum of the density on a bond between two like atoms of a non-metal or metalloid to those atoms.", "The values leave out spin–orbit coupling.", "The remaining notes are on the crystal's structure and ground state.", "Without spin–orbit coupling, the gap in r²SCAN+rVV10 of a compound of Pb, Bi or Po can be far wider than the real one, as it is in PbTe and Bi₂Te₃.", "With spin–orbit coupling a gap in r²SCAN+rVV10 is usually too narrow, so it needn't be nearer the real one than the gap without."], "structure": {"cell": {"a": 8.673, "b": 19.326, "c": 7.416, "beta": 121.5}, "sites": [["Tl", "4e", 0, 0.1941, 0.25], ["Bi", "4e", 0, 0.4331, 0.25], ["I", "8f", 0.2465, 0.4481, 0.7358], ["I", "8f", 0.2341, 0.3271, 0.2057]], "relaxed_in": "r²SCAN+rVV10", "starting_structure": "a calculated one from the Alexandria database"}, "values": {"mean_charges_e": {"Tl": 0.59, "Bi": 1.19, "I": -0.44}, "mean_basin_volumes_Å3": {"Tl": 33.4, "Bi": 24.6, "I": 50.6}}, "ground_state": {"method": "r²SCAN+rVV10", "program": "our DFT code", "energy_above_hull_meV_per_atom": 38, "magnetic_order": "none"}, "run_times": {"this_property": ["Our DFT code, r²SCAN+rVV10 single point with Bader charges (12 atoms, 75 k-points): 18 s on 16 vCPUs (Intel Xeon)."]}}